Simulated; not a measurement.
{"formula": "NiZrS2", "space_group": "Pnma", "property": "band gap", "method": {"name": "HSE06, without phonons or spin–orbit coupling, but for the values that name the coupling", "program": "dft", "known_error": "In our tests on eight compounds of Cr, Fe, Co or Ni without moments, HSE06's gap was always wider than the measured one, by 0.5 to 2.3 eV, about as much as it lay above plain r²SCAN's."}, "notes": ["HSE06's band edges were sought on its k-mesh, at points where the ground state's bands lie at or near their edges, and where its own levels pointed to a narrower gap. So a place that symmetry doesn't fix is usually taken from those bands, and is only rough.", "The change that spin–orbit coupling makes to the gap is from HSE06 made self-consistent with it.", "Coordinates of k are in the reciprocal axes of the conventional cell."], "caution": "The crystal's structure or ground state is in some doubt; see the notes after the results.", "structure": {"cell": {"a": 12.595, "b": 3.706, "c": 5.895}, "sites": [["Ni", "4c", 0.0382, 0.25, 0.1557], ["Zr", "4c", 0.3797, 0.25, 0.983], ["S", "4c", 0.0512, 0.25, 0.7634], ["S", "4c", 0.2087, 0.25, 0.2564]], "relaxed_in": "r²SCAN", "starting_structure": "a calculated one from the Open Quantum Materials Database"}, "values": {"band_gap_eV": 0.53, "gap_type": "indirect", "valence_top_at": "Γ", "conduction_bottom_at": "zone-boundary point k = (0, 0.5, 0.5)", "least_direct_gap_eV": 0.64, "least_direct_gap_at": "near k = (0.03, 0.06, 0.43)", "band_gap_with_spin_orbit_eV": 0.53, "least_direct_gap_with_spin_orbit_eV": 0.64}, "ground_state": {"method": "r²SCAN", "program": "dft", "energy_above_hull_meV_per_atom": 11, "band_gap_eV": 0.0, "magnetic_order": "none"}, "notes_on_the_results": {"notes": ["The structure was relaxed as a metal's, since r²SCAN leaves it no gap.", "The remaining notes are on the crystal's structure and ground state.", "Another structure of this formula, one from our own calculations in space group P3m1, lies 11 meV per atom below the crystal.", "The ground state's bands, in r²SCAN, touch or overlap only slightly, and that functional can close a real gap."]}, "run_times": {"this_property": ["HSE06 single point with band energies, 10 runs (16 atoms): from 22 s (20 k-points, bands at 9 k-points) to 46 s (64 k-points, bands at 9 k-points) on 16 vCPUs (AMD EPYC), summing to 5.4 min.", "HSE06 single point, 3 runs (16 atoms): from 13 s (20 k-points) to 23 s (40 k-points) on 16 vCPUs (AMD EPYC), summing to 59 s.", "r²SCAN+SOC single point with band energies (16 atoms, 96 k-points, with a search for the band edges over many further k-points): 21 s on 16 vCPUs (AMD EPYC).", "HSE06+SOC single point with band energies, 3 runs (16 atoms, 40 k-points): from 2.5 min (bands at 3 k-points) to 3.1 min (bands at 11 k-points) on 32 vCPUs (AMD EPYC), summing to 8.7 min.", "Together these used 6.4 vCPU-hours."]}}